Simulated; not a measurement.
{"formula": "Na2MgPb", "space_group": "P6_3/mmc", "property": "optical response and colour of a metal", "method": {"name": "r²SCAN", "program": "dft", "known_error": "In our tests on 21 metals, its reflectance near 633 nm missed the measured one by 4 percentage points in the median, but by 19 to 28 in copper, TiN and AuAl₂, and in an earlier test by 38 in VN."}, "notes": ["The spectrum is that of independent particles, without local fields or spin–orbit coupling. The free electrons' damping isn't calculated, but taken as 0.1 eV. The transitions between bands are smeared by 0.1 eV, and their lifetimes, which would smooth peaks and dips, are left out.", "A reflectance is a flat surface's at normal incidence, and the colour is that of its mirror reflection in daylight. They and ε are means over polarisations. The film is free-standing and has that mean ε, and the sunlight is AM1.5G. The sphere is far smaller than the wavelength, and a value for a range is a mean over photon energy. The dip is the lowest clear local minimum from 390 to 750 nm, and its place is only rough."], "caution": "Some of these results are doubtful; see the notes after them.", "values": {"unscreened_plasma_energy_of_free_electrons_eV": null, "polarisation_of_plasmon_and_onset": "none, as they are those of the mean ε", "lowest_plasmon_eV": null, "interband_onset_eV": null, "reflectance_percent": {"450 nm": 47, "550 nm": 56, "633 nm": 54, "650 nm": 53}, "permittivity_at_633_nm": {"ε1": 8.6, "ε2": 27}, "dip_in_reflectance": {"wavelength_nm": 420, "reflectance_percent": 45}, "interband_ε2": {"0.5 eV": 4.6, "0.75 eV": 4.7, "1 eV": 8.4, "1.25 eV": 11, "1.5 eV": 25, "2 eV": 28, "3 eV": 14, "5 eV": 3.1}, "colour_CIELAB": {"L*": 79, "a*": -5, "b*": 8, "C*": 10}, "sunlight_absorbed_by_an_opaque_piece_percent": 49, "daylight_through_a_10_nm_film_percent": 19, "width_of_hyperbolic_range_eV": 0.0, "absorption_of_a_small_sphere_in_water_um2_per_um3": {"400 to 700 nm": 15, "700 to 1350 nm": 2.5}, "mean_interband_ε2_from_800_to_2500_nm": 10}, "structure": {"cell": {"a": 5.094, "c": 10.13}, "sites": [["Na", "4f", "1/3", "2/3", 0.5803], ["Mg", "2b", 0, 0, 0.25], ["Pb", "2c", "1/3", "2/3", 0.25]], "relaxed_in": "r²SCAN", "starting_structure": "a measured one from the Crystallography Open Database"}, "ground_state": {"method": "r²SCAN", "program": "dft", "energy_above_hull_meV_per_atom": 0, "magnetic_order": "none"}, "notes_on_the_results": {"notes": ["In this method it is a semimetal, whose few free carriers depend on how the Fermi level is smeared. Their plasma energy comes out about 0.4 eV (0.5 across c and 0.2 along c), which is too rough to count as a value, and the plasmon gets none either.", "Up to 8 eV, the mean ε₂ of the transitions between bands has local peaks of 28 at 2.0 eV and 16 at 3.1 eV. It is already over 1 at 0.3 eV, the lowest energy that is looked at, so no onset is given.", "At 633 nm, by axis, ε is 12 + 33i across c and 2.3 + 14i along c. Depending on the polarisation, it reflects 58% across c and 45% along c, a contrast of 13 points.", "The absorption of a small sphere of it in water has no strong, clear peak between 0.5 and 5 eV, but rises to 192 μm² per μm³ by 5 eV. The sphere's plasmon needs ε₁ near −3.5 and a small ε₂.", "From 2.50 eV to 3.20 eV, ε₁ is negative for one polarisation and positive for another, and that is the widest of several such stretches. But to count as hyperbolic it has to be larger in size than ε₂ in both, and no such range is 0.05 eV wide. Within that stretch it comes nearest at 2.71 eV, where ε is −4.0 + 15i across c and 2.1 + 7.2i along c.", "The remaining notes are on the crystal's structure and ground state.", "An estimate puts this formula's other structure higher. It rests on a stored DFT result in the DFT code's r²SCAN+rVV10, shifted by a fit to the scale of the DFT code's r²SCAN. Only the shift depends on a structure that a learned potential relaxed.", "The ground state's bands, in r²SCAN, touch or overlap only slightly, and that functional can close a real gap."]}, "run_times": {"this_property": ["r²SCAN single point with independent-particle optics (8 atoms, 405 k-points, 63 empty bands): 6.9 min on 4 vCPUs (AMD EPYC)."]}}